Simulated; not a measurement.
{"series": "recombinative desorption, as the cover of the other sites changes (reaction: H* + H* → H₂(g); crystal: Si; face: (001)-2×1; a guest atom: with one C atom as the first atom's partner in its dimer; at neighbouring atoms of two dimers in one row (Si–H and Si–H))", "what_changes": "the cover of the other sites", "about": "These values are gathered from the members' own records, and the series may have further members that aren't given here. A pair of members is compared in the methods that have both. The methods disagree on it if two put it in opposite orders, each by more than any stated margin, and it's otherwise too close to tell if one is within that margin. Signs are counted likewise. A percentage is null where the mean size is within the margin. Agreement between methods doesn't show that they're right.", "quantities": [{"quantity": "the barrier from the lowest earlier minimum on the surface to the saddle, in eV", "methods_and_checks": ["Plane-wave PAW DFT on slabs in the DFT code, with no zero-point terms. A learned potential proposed the structures, r²SCAN+rVV10 converged them, and any other method is a single point on those. This sort of step missed our check against measurements. Against 6 measured barriers to the desorption of H₂ from Si, Ge and diamond, and of HCl and HBr from Ge, with zero-point terms added and the lowest of our mechanisms for each, r²SCAN+rVV10 was off by 0.33 eV on average (15% of their mean size), and too high in 4. On the same structures the error was 0.34 eV (15%) in HSE06-D3(BJ), 0.43 eV (19%) in rev-vdW-DF2, 0.49 eV (21%) in RPBE. Of 8 differences over 0.3 eV between those cases, r²SCAN+rVV10 had the right sign in 8, and was off by 0.63 eV (39%) on average. Most of the references rest on desorption peaks with an assumed prefactor, and are uncertain by about 15%. The largest misses, on diamond, are each for one mechanism. RPBE has no dispersion term, so can put a state that dispersion binds, as it does a large adsorbed molecule, far too high. The methods' agreement is therefore also counted without it."], "members": [{"member": "H", "r²SCAN+rVV10": 2.4, "HSE06-D3(BJ)": 2.4, "rev-vdW-DF2": 2.14, "RPBE": 2.18}, {"member": "none", "note": "Its own record lists a doubt. ", "r²SCAN+rVV10": 2.17, "HSE06-D3(BJ)": 2.14, "rev-vdW-DF2": 1.91, "RPBE": 1.97}], "agreement": {"margin": 0.03, "all methods but RPBE": {"on_each_member's_sign": {"agree": 2, "disagree": 0}, "on_each_pair's_order": {"agree": 1, "disagree": 0}}, "all methods": {"on_each_member's_sign": {"agree": 2, "disagree": 0}, "on_each_pair's_order": {"agree": 1, "disagree": 0}}, "HSE06-D3(BJ) against r²SCAN+rVV10": {"on_each_member's_sign": {"agree": 2, "disagree": 0}, "on_each_pair's_order": {"agree": 1, "disagree": 0}, "mean_difference": -0.015, "mean_absolute_difference_as_percent_of_the_mean_size": 0.7, "mean_absolute_difference_in_changes_between_members_as_percent_of_their_mean_size": 13.0}, "rev-vdW-DF2 against r²SCAN+rVV10": {"on_each_member's_sign": {"agree": 2, "disagree": 0}, "on_each_pair's_order": {"agree": 1, "disagree": 0}, "mean_difference": -0.26, "mean_absolute_difference_as_percent_of_the_mean_size": 11.4, "mean_absolute_difference_in_changes_between_members_as_percent_of_their_mean_size": 0.0}, "RPBE against r²SCAN+rVV10": {"on_each_member's_sign": {"agree": 2, "disagree": 0}, "on_each_pair's_order": {"agree": 1, "disagree": 0}, "mean_difference": -0.21, "mean_absolute_difference_as_percent_of_the_mean_size": 9.2, "mean_absolute_difference_in_changes_between_members_as_percent_of_their_mean_size": 8.7}}}, {"quantity": "the largest rise on the whole way from the reactants to the products, any desorption included, in eV", "methods_and_checks": ["Plane-wave PAW DFT on slabs in the DFT code, with no zero-point terms. A learned potential proposed the structures, r²SCAN+rVV10 converged them, and any other method is a single point on those. This sort of step missed our check against measurements. Against 6 measured barriers to the desorption of H₂ from Si, Ge and diamond, and of HCl and HBr from Ge, with zero-point terms added and the lowest of our mechanisms for each, r²SCAN+rVV10 was off by 0.33 eV on average (15% of their mean size), and too high in 4. On the same structures the error was 0.34 eV (15%) in HSE06-D3(BJ), 0.43 eV (19%) in rev-vdW-DF2, 0.49 eV (21%) in RPBE. Of 8 differences over 0.3 eV between those cases, r²SCAN+rVV10 had the right sign in 8, and was off by 0.63 eV (39%) on average. Most of the references rest on desorption peaks with an assumed prefactor, and are uncertain by about 15%. The largest misses, on diamond, are each for one mechanism. RPBE has no dispersion term, so can put a state that dispersion binds, as it does a large adsorbed molecule, far too high. The methods' agreement is therefore also counted without it."], "members": [{"member": "H", "r²SCAN+rVV10": 2.4, "HSE06-D3(BJ)": 2.43, "rev-vdW-DF2": 2.31, "RPBE": 2.18}, {"member": "none", "note": "Its own record lists a doubt. ", "r²SCAN+rVV10": 2.17, "HSE06-D3(BJ)": 2.14, "rev-vdW-DF2": 1.91, "RPBE": 1.97}], "agreement": {"margin": 0.03, "all methods but RPBE": {"on_each_member's_sign": {"agree": 2, "disagree": 0}, "on_each_pair's_order": {"agree": 1, "disagree": 0}}, "all methods": {"on_each_member's_sign": {"agree": 2, "disagree": 0}, "on_each_pair's_order": {"agree": 1, "disagree": 0}}, "HSE06-D3(BJ) against r²SCAN+rVV10": {"on_each_member's_sign": {"agree": 2, "disagree": 0}, "on_each_pair's_order": {"agree": 1, "disagree": 0}, "mean_difference": 0.0, "mean_absolute_difference_as_percent_of_the_mean_size": 1.3, "mean_absolute_difference_in_changes_between_members_as_percent_of_their_mean_size": 26.1}, "rev-vdW-DF2 against r²SCAN+rVV10": {"on_each_member's_sign": {"agree": 2, "disagree": 0}, "on_each_pair's_order": {"agree": 1, "disagree": 0}, "mean_difference": -0.175, "mean_absolute_difference_as_percent_of_the_mean_size": 7.7, "mean_absolute_difference_in_changes_between_members_as_percent_of_their_mean_size": 73.9}, "RPBE against r²SCAN+rVV10": {"on_each_member's_sign": {"agree": 2, "disagree": 0}, "on_each_pair's_order": {"agree": 1, "disagree": 0}, "mean_difference": -0.21, "mean_absolute_difference_as_percent_of_the_mean_size": 9.2, "mean_absolute_difference_in_changes_between_members_as_percent_of_their_mean_size": 8.7}}}, {"quantity": "the reaction energy, in eV", "methods_and_checks": ["Plane-wave PAW DFT on slabs in the DFT code, with no zero-point terms. A learned potential proposed the structures, r²SCAN+rVV10 converged them, and any other method is a single point on those. This sort of step missed our check against measurements. Against 6 measured barriers to the desorption of H₂ from Si, Ge and diamond, and of HCl and HBr from Ge, with zero-point terms added and the lowest of our mechanisms for each, r²SCAN+rVV10 was off by 0.33 eV on average (15% of their mean size), and too high in 4. On the same structures the error was 0.34 eV (15%) in HSE06-D3(BJ), 0.43 eV (19%) in rev-vdW-DF2, 0.49 eV (21%) in RPBE. Of 8 differences over 0.3 eV between those cases, r²SCAN+rVV10 had the right sign in 8, and was off by 0.63 eV (39%) on average. Most of the references rest on desorption peaks with an assumed prefactor, and are uncertain by about 15%. The largest misses, on diamond, are each for one mechanism. RPBE has no dispersion term, so can put a state that dispersion binds, as it does a large adsorbed molecule, far too high. The methods' agreement is therefore also counted without it."], "members": [{"member": "H", "r²SCAN+rVV10": 2.39, "HSE06-D3(BJ)": 2.43, "rev-vdW-DF2": 2.31, "RPBE": 2.15}, {"member": "none", "note": "Its own record lists a doubt.", "r²SCAN+rVV10": 1.73, "HSE06-D3(BJ)": 1.61, "rev-vdW-DF2": 1.41, "RPBE": 1.26}], "agreement": {"margin": 0.03, "all methods but RPBE": {"on_each_member's_sign": {"agree": 2, "disagree": 0}, "on_each_pair's_order": {"agree": 1, "disagree": 0}}, "all methods": {"on_each_member's_sign": {"agree": 2, "disagree": 0}, "on_each_pair's_order": {"agree": 1, "disagree": 0}}, "HSE06-D3(BJ) against r²SCAN+rVV10": {"on_each_member's_sign": {"agree": 2, "disagree": 0}, "on_each_pair's_order": {"agree": 1, "disagree": 0}, "mean_difference": -0.04, "mean_absolute_difference_as_percent_of_the_mean_size": 3.9, "mean_absolute_difference_in_changes_between_members_as_percent_of_their_mean_size": 24.2}, "rev-vdW-DF2 against r²SCAN+rVV10": {"on_each_member's_sign": {"agree": 2, "disagree": 0}, "on_each_pair's_order": {"agree": 1, "disagree": 0}, "mean_difference": -0.2, "mean_absolute_difference_as_percent_of_the_mean_size": 9.7, "mean_absolute_difference_in_changes_between_members_as_percent_of_their_mean_size": 36.4}, "RPBE against r²SCAN+rVV10": {"on_each_member's_sign": {"agree": 2, "disagree": 0}, "on_each_pair's_order": {"agree": 1, "disagree": 0}, "mean_difference": -0.355, "mean_absolute_difference_as_percent_of_the_mean_size": 17.2, "mean_absolute_difference_in_changes_between_members_as_percent_of_their_mean_size": 34.8}}}]}